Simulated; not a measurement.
{"formula": "CdAlSbS", "space_group": "R3m", "property": "self-trapping of a carrier as a small polaron", "of": {"carrier": "electron"}, "method": {"name": "r²SCAN+rVV10 supercell at one k-point, searched from several distortions in PBEsol, with the carrier's self-interaction avoided by taking its energy from an orbital of the distorted, neutral cell and its forces from a run with a twentieth of it", "program": "VASP 6.6.1, with our DFT code for the permittivities", "known_error": "In 34 cases in oxides and halides, of which only three were free holes, it agreed with measurement on whether a carrier traps itself."}, "notes": ["A starting distortion around a single atom was calculated for Cd and Al, and for no other element.", "The values leave out spin–orbit coupling.", "The remaining notes are on the crystal's structure and ground state.", "Without spin–orbit coupling, a narrow gap in r²SCAN+rVV10 of a compound of Sb, Te, Hg or Tl can be too wide as well as too narrow.", "With spin–orbit coupling a gap in r²SCAN+rVV10 is usually too narrow, so it needn't be nearer the real one than the gap without."], "structure": {"cell": {"a": 4.267, "c": 20.548}, "sites": [["Cd", "3a", 0, 0, 0], ["Al", "3a", 0, 0, 0.4883], ["Sb", "3a", 0, 0, 0.8657], ["S", "3a", 0, 0, 0.3769]], "relaxed_in": "r²SCAN+rVV10", "starting_structure": "a calculated one, made by putting other elements into a structure from the Materials Project or the Crystallography Open Database and relaxing it with the learned potential PET-OMat"}, "values": {"trapping_energy_eV": 0.0}, "ground_state": {"method": "r²SCAN+rVV10", "program": "our DFT code", "energy_above_hull_meV_per_atom": 36, "magnetic_order": "none"}, "notes_on_the_results": {"notes": ["The supercell has 48 atoms, and its images lie 11.2 Å apart. In that cell, at one mean-value k-point, away from Γ, VASP relaxed three starting distortions with PBEsol, in which none bound the electron, and then the likeliest of them with r²SCAN+rVV10. In r²SCAN+rVV10, at that k-point, the undistorted cell's lowest empty orbital is 49% on Cd, 41% on S and 7% on Sb, counting only what lies within spheres about the atoms, which would miss much of it if it is s-like.", "No self-trapped electron was found. From the likeliest starting structure it spread too far to count as localised in both functionals, even when the forces that it exerts on the atoms were artificially increased. So the trapping energy is given as 0. A large polaron, wider than the cell, isn't ruled out."]}, "run_times": {"this_property": ["Our DFT code, r²SCAN single point, 2 runs (4 atoms): 5 s (108 k-points) and 8 s (392 k-points) on 4 vCPUs.", "Our DFT code, r²SCAN single point with band energies, 4 runs (4 atoms, 242 k-points): from 4 s (bands at 12 k-points) to 12 s (bands at 150 k-points) on 4 vCPUs, summing to 28 s.", "Our DFT code, r²SCAN DFPT Γ-point phonons, permittivity and Born charges with their ground state (4 atoms, 392 k-points, further k-points of its own for the field's response): 3.9 min on 4 vCPUs (Intel Xeon Platinum 8259CL)."]}}